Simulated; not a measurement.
{"series": "Ions by the loss of CF3 from Si(CF3)X, in the gas", "what_changes": "the ligand X", "about": "These values are gathered from the members' own records, and the series may have further members that aren't given here. A pair of members is compared in the methods that have both. The methods disagree on it if two put it in opposite orders, each by more than any stated margin, and it's otherwise too close to tell if one is within that margin. Signs are counted likewise. A percentage is null where the mean size is within the margin. Agreement between methods doesn't show that they're right.", "quantities": [{"quantity": "the threshold at 0 K of dissociative attachment, with the electron on what is lost, in eV", "methods_and_checks": ["A threshold is the least energy that an electron has to bring for the parts at rest, with no barrier or resonance calculated, and a negative one means that the step gives out energy. Single points in PySCF, in a triple-zeta basis with diffuse functions (quadruple zeta for CCSD(T)), on ωB97X-D3(BJ) structures, with a shared spin–orbit shift and, unless the value is vertical, zero-point energy. A member may never have been made. Each ion has the lowest form that any start reached. Other isomers weren't searched for, and may lie lower. Thresholds of attachment aren't checked against measurements."], "members": [{"member": "e⁻ + SiH(CF3) → SiH + CF3⁻ (X = H)", "ωB97M-V": 1.3, "PBE0-D3(BJ)": 1.35, "r²SCAN-D4": 1.27, "B2GP-PLYP-D3(BJ)": 1.28, "CCSD(T)": 1.28}, {"member": "e⁻ + SiMe(CF3) → SiMe + CF3⁻ (X = Me)", "ωB97M-V": 1.43, "PBE0-D3(BJ)": 1.44, "r²SCAN-D4": 1.38, "B2GP-PLYP-D3(BJ)": 1.39, "CCSD(T)": 1.39}, {"member": "e⁻ + Si(CF3)2 → Si(CF3) + CF3⁻ (X = CF3, trifluoromethyl)", "ωB97M-V": 1.25, "PBE0-D3(BJ)": 1.27, "r²SCAN-D4": 1.23, "B2GP-PLYP-D3(BJ)": 1.21, "CCSD(T)": 1.21}, {"member": "e⁻ + Si(CF3)F → SiF + CF3⁻ (X = F)", "ωB97M-V": 1.29, "PBE0-D3(BJ)": 1.32, "r²SCAN-D4": 1.26, "B2GP-PLYP-D3(BJ)": 1.26, "CCSD(T)": 1.27}, {"member": "e⁻ + Si(CF3)Cl → SiCl + CF3⁻ (X = Cl)", "ωB97M-V": 1.21, "PBE0-D3(BJ)": 1.24, "r²SCAN-D4": 1.17, "B2GP-PLYP-D3(BJ)": 1.18, "CCSD(T)": 1.18}], "agreement": {"margin": 0.05, "all methods": {"on_each_member's_sign": {"agree": 5, "disagree": 0}, "on_each_pair's_order": {"agree": 6, "disagree": 0, "too_close_to_tell": 4}}, "PBE0-D3(BJ) against ωB97M-V": {"on_each_member's_sign": {"agree": 5, "disagree": 0}, "on_each_pair's_order": {"agree": 6, "disagree": 0, "too_close_to_tell": 4}, "mean_difference": 0.028, "mean_absolute_difference_as_percent_of_the_mean_size": 2.2, "mean_absolute_difference_in_changes_between_members_as_percent_of_their_mean_size": 18.4}, "r²SCAN-D4 against ωB97M-V": {"on_each_member's_sign": {"agree": 5, "disagree": 0}, "on_each_pair's_order": {"agree": 6, "disagree": 0, "too_close_to_tell": 4}, "mean_difference": -0.034, "mean_absolute_difference_as_percent_of_the_mean_size": 2.6, "mean_absolute_difference_in_changes_between_members_as_percent_of_their_mean_size": 14.3}, "B2GP-PLYP-D3(BJ) against ωB97M-V": {"on_each_member's_sign": {"agree": 5, "disagree": 0}, "on_each_pair's_order": {"agree": 6, "disagree": 0, "too_close_to_tell": 4}, "mean_difference": -0.032, "mean_absolute_difference_as_percent_of_the_mean_size": 2.5, "mean_absolute_difference_in_changes_between_members_as_percent_of_their_mean_size": 10.2}, "CCSD(T) against ωB97M-V": {"on_each_member's_sign": {"agree": 5, "disagree": 0}, "on_each_pair's_order": {"agree": 6, "disagree": 0, "too_close_to_tell": 4}, "mean_difference": -0.03, "mean_absolute_difference_as_percent_of_the_mean_size": 2.3, "mean_absolute_difference_in_changes_between_members_as_percent_of_their_mean_size": 12.2}}}, {"quantity": "the threshold at 0 K of dissociative ionisation, in eV", "methods_and_checks": ["A threshold is the least energy that an electron has to bring for the parts at rest, with no barrier or resonance calculated, and a negative one means that the step gives out energy. Single points in PySCF, in a triple-zeta basis with diffuse functions (quadruple zeta for CCSD(T)), on ωB97X-D3(BJ) structures, with a shared spin–orbit shift and, unless the value is vertical, zero-point energy. A member may never have been made. Each ion has the lowest form that any start reached. Other isomers weren't searched for, and may lie lower. The check that follows covers only the members that are marked as within it. On 16 measured thresholds of dissociative ionisation (of halomethanes, three hydrides and three carbonyls), ωB97M-V is off by a mean of 0.25 eV (2.1%), which passes the limit of 3% that was set beforehand, as do its trends."], "members": [{"member": "e⁻ + SiH(CF3) → SiH⁺ + CF3 + 2 e⁻ (X = H)", "ωB97M-V": 10.87, "PBE0-D3(BJ)": 10.92, "r²SCAN-D4": 10.98, "B2GP-PLYP-D3(BJ)": 10.8, "CCSD(T)": 10.96}, {"member": "e⁻ + SiMe(CF3) → SiMe⁺ + CF3 + 2 e⁻ (X = Me)", "ωB97M-V": 10.05, "PBE0-D3(BJ)": 10.04, "r²SCAN-D4": 10.05, "B2GP-PLYP-D3(BJ)": 10.0, "CCSD(T)": 10.17}, {"member": "e⁻ + Si(CF3)2 → Si(CF3)⁺ (rearranged) + CF3 + 2 e⁻ (X = CF3, trifluoromethyl)", "note": "Si(CF3)⁺ has 1 stretched or broken C–F bond (2.72 Å) and 1 new Si–F contact at a bonding distance (1.57 Å). So this value isn't comparable with an intact ion's.", "ωB97M-V": 9.46, "PBE0-D3(BJ)": 9.56, "r²SCAN-D4": 9.49, "B2GP-PLYP-D3(BJ)": 9.41, "CCSD(T)": 9.55}, {"member": "e⁻ + Si(CF3)F → SiF⁺ + CF3 + 2 e⁻ (X = F)", "ωB97M-V": 10.29, "PBE0-D3(BJ)": 10.34, "r²SCAN-D4": 10.33, "B2GP-PLYP-D3(BJ)": 10.25, "CCSD(T)": 10.39}, {"member": "e⁻ + Si(CF3)Cl → SiCl⁺ + CF3 + 2 e⁻ (X = Cl)", "ωB97M-V": 10.17, "PBE0-D3(BJ)": 10.18, "r²SCAN-D4": 10.16, "B2GP-PLYP-D3(BJ)": 10.11, "CCSD(T)": 10.24}], "agreement": {"margin": 0.05, "all methods": {"on_each_member's_sign": {"agree": 5, "disagree": 0}, "on_each_pair's_order": {"agree": 10, "disagree": 0}}, "PBE0-D3(BJ) against ωB97M-V": {"on_each_member's_sign": {"agree": 5, "disagree": 0}, "on_each_pair's_order": {"agree": 10, "disagree": 0}, "mean_difference": 0.04, "mean_absolute_difference_as_percent_of_the_mean_size": 0.4, "mean_absolute_difference_in_changes_between_members_as_percent_of_their_mean_size": 8.5}, "r²SCAN-D4 against ωB97M-V": {"on_each_member's_sign": {"agree": 5, "disagree": 0}, "on_each_pair's_order": {"agree": 10, "disagree": 0}, "mean_difference": 0.034, "mean_absolute_difference_as_percent_of_the_mean_size": 0.4, "mean_absolute_difference_in_changes_between_members_as_percent_of_their_mean_size": 9.2}, "B2GP-PLYP-D3(BJ) against ωB97M-V": {"on_each_member's_sign": {"agree": 5, "disagree": 0}, "on_each_pair's_order": {"agree": 10, "disagree": 0}, "mean_difference": -0.054, "mean_absolute_difference_as_percent_of_the_mean_size": 0.5, "mean_absolute_difference_in_changes_between_members_as_percent_of_their_mean_size": 2.3}, "CCSD(T) against ωB97M-V": {"on_each_member's_sign": {"agree": 5, "disagree": 0}, "on_each_pair's_order": {"agree": 10, "disagree": 0}, "mean_difference": 0.094, "mean_absolute_difference_as_percent_of_the_mean_size": 0.9, "mean_absolute_difference_in_changes_between_members_as_percent_of_their_mean_size": 3.6}}}, {"quantity": "the threshold at 0 K of dissociative attachment, with the electron on what remains, in eV", "methods_and_checks": ["A threshold is the least energy that an electron has to bring for the parts at rest, with no barrier or resonance calculated, and a negative one means that the step gives out energy. Single points in PySCF, in a triple-zeta basis with diffuse functions (quadruple zeta for CCSD(T)), on ωB97X-D3(BJ) structures, with a shared spin–orbit shift and, unless the value is vertical, zero-point energy. A member may never have been made. Each ion has the lowest form that any start reached. Other isomers weren't searched for, and may lie lower. Thresholds of attachment aren't checked against measurements."], "members": [{"member": "e⁻ + SiH(CF3) → SiH⁻ + CF3 (X = H)", "ωB97M-V": 2.01, "PBE0-D3(BJ)": 1.5, "r²SCAN-D4": 1.32, "B2GP-PLYP-D3(BJ)": 1.79, "CCSD(T)": 1.8}, {"member": "e⁻ + SiMe(CF3) → SiMe⁻ + CF3 (X = Me)", "ωB97M-V": 2.56, "PBE0-D3(BJ)": 2.04, "r²SCAN-D4": 1.88, "B2GP-PLYP-D3(BJ)": 2.3, "CCSD(T)": 2.32}, {"member": "e⁻ + Si(CF3)2 → Si(CF3)⁻ + CF3 (X = CF3, trifluoromethyl)", "ωB97M-V": 1.33, "PBE0-D3(BJ)": 0.83, "r²SCAN-D4": 0.68, "B2GP-PLYP-D3(BJ)": 1.05, "CCSD(T)": 1.08}, {"member": "e⁻ + Si(CF3)F → SiF⁻ + CF3 (X = F)", "ωB97M-V": 2.38, "PBE0-D3(BJ)": 1.87, "r²SCAN-D4": 1.74, "B2GP-PLYP-D3(BJ)": 2.15, "CCSD(T)": 2.2}, {"member": "e⁻ + Si(CF3)Cl → SiCl⁻ + CF3 (X = Cl)", "ωB97M-V": 1.93, "PBE0-D3(BJ)": 1.44, "r²SCAN-D4": 1.31, "B2GP-PLYP-D3(BJ)": 1.67, "CCSD(T)": 1.72}], "agreement": {"margin": 0.05, "all methods": {"on_each_member's_sign": {"agree": 5, "disagree": 0}, "on_each_pair's_order": {"agree": 9, "disagree": 0, "too_close_to_tell": 1}}, "PBE0-D3(BJ) against ωB97M-V": {"on_each_member's_sign": {"agree": 5, "disagree": 0}, "on_each_pair's_order": {"agree": 10, "disagree": 0}, "mean_difference": -0.506, "mean_absolute_difference_as_percent_of_the_mean_size": 24.8, "mean_absolute_difference_in_changes_between_members_as_percent_of_their_mean_size": 2.4}, "r²SCAN-D4 against ωB97M-V": {"on_each_member's_sign": {"agree": 5, "disagree": 0}, "on_each_pair's_order": {"agree": 9, "disagree": 0, "too_close_to_tell": 1}, "mean_difference": -0.656, "mean_absolute_difference_as_percent_of_the_mean_size": 32.1, "mean_absolute_difference_in_changes_between_members_as_percent_of_their_mean_size": 6.2}, "B2GP-PLYP-D3(BJ) against ωB97M-V": {"on_each_member's_sign": {"agree": 5, "disagree": 0}, "on_each_pair's_order": {"agree": 10, "disagree": 0}, "mean_difference": -0.25, "mean_absolute_difference_as_percent_of_the_mean_size": 12.2, "mean_absolute_difference_in_changes_between_members_as_percent_of_their_mean_size": 5.2}, "CCSD(T) against ωB97M-V": {"on_each_member's_sign": {"agree": 5, "disagree": 0}, "on_each_pair's_order": {"agree": 10, "disagree": 0}, "mean_difference": -0.218, "mean_absolute_difference_as_percent_of_the_mean_size": 10.7, "mean_absolute_difference_in_changes_between_members_as_percent_of_their_mean_size": 5.8}}}]}